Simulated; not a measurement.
{"material": "amorphous C₈₁H₁₉ at 2.910 g/cm³", "family": "covalent amorphous films", "design": {"base": "C", "second": "H", "second_percent": 19, "third": null, "third_percent": 0, "fourth": null, "fourth_percent": 0, "packing": 95}, "nominal_atomic_percent": {"C": 81.0, "H": 19.0}, "method": "One cell of this glass, which learned potentials quenched from the melt and DFT then relaxed. One cell's values scatter about the glass's. Springs hindered gas molecules from forming while it was hot, and where there is Si they also hinder any O from bonding to C or H. The density is an input. So fast a quench leaves far more dangling bonds than a real film has, and the composition may really crystallise or unmix. VASP then calculated the cells in r²SCAN+rVV10 at one k-point, without spin. A cell counts as relaxed if no force is over 0.15 eV/Å. A learned potential proposes how the ions follow a strain or a field, and directions in which it slides are pinned. That can leave one cell's modulus a fifth too high. The moduli are Voigt's averages, an upper bound. Neighbours are counted within 0.4 Å of the sum of their covalent radii but not across four-membered rings, and their means are over the atoms other than hydrogen. The mean bond length averages each kind of bond's median, and leaves out bonds to hydrogen. The formation energy is from the elements' crystals and molecules, whose runs had their own cutoff and k-meshes, with no correction. The electrons' responses are plain r²SCAN's. The spectrum is of independent electrons on a finer mesh, with the empty bands raised by HSE06's shift. The index is at 633 nm, from ε∞ in a finite field, with that spectrum's dispersion. A defect's absorption can pull a cell's index below √ε∞.", "check_against_measurements": {"summary": "Against measurements on deposited films, at their measured densities, this method's mean error, and its root-mean-square error in a change, were: Young's modulus 15% high and 31% (9 cases, and 4 with no value); index 31% high and 76% (10 cases, and 7 with no value); dielectric constant κ 4% low and 23% (13 cases, and 1 with no value). Over amorphous materials of all sorts, they were 1% high and 2% for 50 bond lengths, and 1% high and 13% for 53 coordination numbers. The index did no better than predicting no change. No formation energy or thermal conductivity was compared.", "properties": {"Young's modulus": {"bar": "missed, with an error in a change of 31%, against a bar of 22% and 143% for predicting no change", "least_change_taken_as_resolved": "37%"}, "dielectric constant κ": {"bar": "missed, with an error in a change of 23%, against a bar of 15% and 40% for predicting no change", "least_change_taken_as_resolved": "27%"}, "mean bond length": {"bar": "missed, with an error in a change of 2.7% among films, against a bar of 2% and 22% for predicting no change", "least_change_taken_as_resolved": "4%"}, "mean coordination number": {"bar": "missed, with an error in a change of 13% (15% among films), against a bar of 10% and 69% for predicting no change", "least_change_taken_as_resolved": "17%"}}, "failed": {"refractive index": "an error in a change of 76%, against a bar of 3.5% and 18% for predicting no change"}}, "atoms_in_the_cell": {"C": 93, "H": 22}, "density_g_per_cm3": 2.91, "youngs_modulus_gpa": 627.28, "mean_coordination": 3.763, "mean_bond_length_angstrom": 1.511, "formation_energy_ev_per_atom": 0.383, "pressure_gpa": 17.665, "bulk_modulus_gpa": 332.655, "shear_modulus_gpa": 264.514, "hse06_gap_between_levels_at_gamma_ev": 0.541, "failures": ["It gave no response to a field. Its gap in r²SCAN is under 0.25 eV, which is too narrow for a finite field."], "structure_from_the_learned_potential": {"cubic_cell_side_angstrom": 8.663, "positions_angstrom": {"C": [[8.335, 7.245, 0.943], [7.077, 6.524, 5.617], [5.413, 4.264, 4.745], [4.133, 1.678, 4.091], [1.644, 7.955, 6.695], [6.051, 7.618, 1.693], [0.445, 7.092, 6.877], [1.07, 7.116, 1.201], [6.493, 7.523, 7.902], [3.899, 8.616, 5.874], [2.691, 1.442, 0.155], [1.946, 8.114, 1.098], [5.65, 1.777, 4.206], [3.755, 8.393, 2.26], [5.991, 7.009, 6.541], [3.973, 5.232, 0.676], [6.139, 0.37, 7.94], [1.226, 2.82, 2.726], [6.476, 0.673, 3.43], [1.571, 5.318, 5.431], [5.57, 7.077, 0.351], [2.895, 6.741, 3.976], [0.297, 7.421, 4.271], [3.964, 3.439, 2.399], [1.781, 0.948, 1.211], [3.162, 6.079, 1.623], [2.538, 1.227, 7.506], [3.869, 4.08, 4.741], [1.085, 5.386, 2.984], [4.17, 3.347, 7.31], [6.751, 0.993, 0.62], [8.354, 2.376, 2.959], [7.781, 0.254, 6.04], [7.493, 5.089, 5.742], [4.462, 2.29, 6.327], [1.942, 0.607, 3.732], [6.352, 0.603, 6.406], [7.856, 2.877, 1.614], [1.397, 0.598, 6.93], [4.425, 0.991, 1.846], [3.675, 1.997, 2.716], [7.094, 2.809, 5.7], [5.949, 1.862, 5.739], [1.452, 6.348, 4.177], [8.261, 5.367, 3.217], [5.447, 3.589, 2.536], [0.548, 0.139, 3.762], [6.132, 3.369, 0.061], [5.937, 0.503, 1.909], [5.454, 8.237, 5.746], [7.726, 5.405, 8.251], [0.903, 5.71, 6.757], [7.905, 6.983, 8.188], [7.026, 2.424, 0.638], [3.123, 5.018, 5.666], [7.479, 3.203, 4.149], [6.374, 4.155, 5.914], [3.382, 0.456, 4.533], [7.466, 7.263, 1.958], [6.001, 3.219, 3.815], [3.186, 8.138, 3.507], [1.676, 4.043, 3.489], [3.677, 2.651, 5.103], [4.636, 2.977, 0.037], [8.357, 4.884, 6.99], [3.497, 6.434, 5.318], [4.167, 1.485, 0.435], [8.339, 2.452, 6.485], [3.532, 4.531, 7.019], [3.557, 5.778, 3.025], [7.817, 6.797, 3.347], [3.747, 3.796, 0.959], [3.34, 7.556, 1.21], [3.882, 0.99, 6.905], [3.552, 6.881, 7.644], [8.644, 1.043, 6.974], [8.17, 4.502, 4.461], [6.037, 8.131, 4.322], [6.714, 6.99, 4.265], [2.16, 1.61, 2.63], [0.261, 3.556, 7.202], [3.538, 5.569, 7.974], [4.635, 0.465, 8.124], [0.945, 4.114, 4.854], [4.206, 7.719, 8.632], [0.904, 3.091, 5.931], [8.245, 7.493, 5.731], [5.401, 5.629, 0.442], [1.644, 5.808, 1.602], [3.085, 7.437, 6.376], [8.134, 0.932, 3.334], [6.391, 4.788, 0.024], [3.245, 4.321, 3.388]], "H": [[1.222, 3.148, 1.684], [0.792, 3.393, 8.131], [2.645, 2.44, 5.201], [0.747, 1.204, 1.004], [1.77, 2.554, 6.194], [7.644, 4.954, 2.445], [8.059, 3.918, 1.52], [5.781, 4.58, 2.259], [4.553, 6.508, 5.198], [5.439, 7.147, 2.438], [2.728, 3.565, 0.646], [1.403, 5.013, 0.896], [1.579, 5.511, 7.574], [4.626, 5.915, 3.129], [5.306, 6.2, 6.71], [7.701, 0.508, 0.797], [8.439, 5.095, 0.342], [5.644, 5.214, 4.273], [5.814, 2.915, 1.829], [8.329, 0.946, 8.0], [5.923, 4.23, 6.871], [7.932, 0.791, 5.126]]}}, "structure_relaxed_by_dft": {"cubic_cell_side_angstrom": 8.663, "positions_angstrom": {"C": [[8.332, 7.258, 0.932], [7.071, 6.525, 5.612], [5.425, 4.268, 4.729], [4.134, 1.687, 4.095], [1.636, 7.955, 6.705], [6.048, 7.619, 1.695], [0.433, 7.096, 6.871], [1.07, 7.112, 1.178], [6.487, 7.528, 7.904], [3.89, 8.623, 5.882], [2.668, 1.471, 0.153], [1.945, 8.12, 1.134], [5.651, 1.782, 4.218], [3.774, 8.397, 2.261], [5.985, 7.007, 6.541], [3.981, 5.239, 0.68], [6.131, 0.377, 7.945], [1.228, 2.815, 2.727], [6.466, 0.677, 3.437], [1.576, 5.319, 5.426], [5.572, 7.085, 0.357], [2.899, 6.742, 3.986], [0.307, 7.415, 4.268], [3.971, 3.446, 2.403], [1.772, 0.952, 1.215], [3.166, 6.084, 1.629], [2.522, 1.252, 7.501], [3.88, 4.093, 4.742], [1.086, 5.384, 2.974], [4.169, 3.34, 7.326], [6.728, 0.999, 0.627], [8.366, 2.376, 2.968], [7.775, 0.254, 6.035], [7.499, 5.084, 5.732], [4.473, 2.295, 6.328], [1.985, 0.595, 3.731], [6.344, 0.61, 6.412], [7.861, 2.857, 1.61], [1.388, 0.596, 6.935], [4.411, 1.002, 1.846], [3.675, 2.008, 2.718], [7.101, 2.811, 5.694], [5.94, 1.872, 5.747], [1.454, 6.34, 4.177], [8.254, 5.366, 3.208], [5.457, 3.55, 2.523], [0.579, 0.129, 3.758], [6.139, 3.365, 0.014], [5.923, 0.508, 1.916], [5.443, 8.243, 5.748], [7.735, 5.411, 8.244], [0.905, 5.71, 6.745], [7.908, 6.991, 8.173], [7.027, 2.43, 0.631], [3.127, 5.022, 5.672], [7.488, 3.192, 4.14], [6.382, 4.154, 5.906], [3.376, 0.465, 4.538], [7.474, 7.284, 1.959], [6.006, 3.219, 3.811], [3.202, 8.138, 3.518], [1.683, 4.043, 3.484], [3.689, 2.665, 5.105], [4.63, 2.979, 0.046], [8.359, 4.888, 6.976], [3.491, 6.44, 5.328], [4.154, 1.496, 0.431], [8.342, 2.449, 6.483], [3.524, 4.525, 7.031], [3.558, 5.782, 3.031], [7.827, 6.803, 3.347], [3.752, 3.802, 0.966], [3.339, 7.559, 1.219], [3.875, 1.004, 6.905], [3.552, 6.882, 7.651], [8.631, 1.044, 6.983], [8.18, 4.497, 4.458], [6.026, 8.136, 4.319], [6.71, 6.996, 4.263], [2.167, 1.615, 2.636], [0.265, 3.555, 7.196], [3.53, 5.568, 7.981], [4.622, 0.47, 8.127], [0.957, 4.107, 4.85], [4.198, 7.724, 8.638], [0.909, 3.083, 5.932], [8.239, 7.497, 5.724], [5.42, 5.637, 0.46], [1.648, 5.804, 1.591], [3.079, 7.445, 6.386], [8.159, 0.93, 3.341], [6.396, 4.798, 0.034], [3.25, 4.326, 3.39]], "H": [[1.223, 3.145, 1.683], [0.794, 3.395, 8.132], [2.65, 2.468, 5.199], [0.729, 1.201, 1.029], [1.773, 2.536, 6.203], [7.627, 4.952, 2.439], [8.081, 3.899, 1.518], [5.825, 4.507, 2.189], [4.55, 6.524, 5.215], [5.453, 7.125, 2.443], [2.73, 3.568, 0.655], [1.418, 4.998, 0.887], [1.58, 5.518, 7.57], [4.629, 5.912, 3.137], [5.306, 6.193, 6.717], [7.682, 0.515, 0.805], [8.456, 5.103, 0.333], [5.661, 5.219, 4.249], [5.777, 2.811, 1.857], [8.301, 0.94, 8.007], [5.938, 4.243, 6.865], [7.931, 0.796, 5.126]]}}, "run_times": ["melt and quenches on learned NEPs in LAMMPS, and an anneal on PET-MAD-S 1.6, 6 runs (115 to 116 atoms): 7,327 to 7,563 s each on 4 vCPUs (AMD EPYC).", "r²SCAN+rVV10 relaxation in VASP, 6 runs (115 to 116 atoms): 310 to 1,383 s each on 16 vCPUs (AMD EPYC, Intel Xeon).", "r²SCAN response to a field in VASP (116 atoms): 791 s on 16 vCPUs (AMD EPYC).", "r²SCAN+rVV10 force constants in VASP (116 atoms): 576 s on 16 vCPUs (AMD EPYC).", "r²SCAN+rVV10 elastic constants in VASP, 6 runs (115 to 116 atoms): 671 to 1,987 s each on 16 vCPUs (AMD EPYC, Intel Xeon).", "HSE06 levels in VASP, 4 runs (115 to 116 atoms): 69 to 608 s each on 16 vCPUs (AMD EPYC, Intel Xeon).", "r²SCAN optical spectrum in VASP, 4 runs (115 to 116 atoms): 248 to 1,341 s each on 16 vCPUs (AMD EPYC, Intel Xeon).", "r²SCAN response to a field in VASP, with no result, 3 runs: 50 to 363 s each on 16 vCPUs (AMD EPYC)."]}